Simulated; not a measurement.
{"formula": "Rb3GdP2S8", "space_group": "P2_1", "property": "Mössbauer parameters", "of": {"nucleus": "155Gd"}, "method": {"name": "r²SCAN+rVV10", "program": "dft", "known_error": "In our tests its isomer shifts missed 17 measured ones by 0.02 mm/s on average, of a range of 0.7."}, "notes": ["The parameters are for atoms at rest. Velocities are for the γ ray of 86.5 keV. The coupling is eQVzz, for the ground level's tabulated quadrupole moment Q of +1270 mb (Stone, IAEA, INDC(NDS)-0833, 2021).", "The isomer shift is against a source in SmPd₃, from the density at the nucleus by a straight line that is fitted to the measured shifts of 17 sites. Thirteen of those sites are in closely related silicides, and none is in an oxide. In our tests on three metals, Vzz was 0.4 to 1.6 times the measured one.", "Spin–orbit coupling is left out, which can move the gradients at and beside Gd. In our tests it moved some heavy elements' by next to nothing, and Bi's in Bi₂Se₃ by over half.", "The gradients are those of the magnetic state, whose order, uneven filling of the orbitals or slight distortion can give a site a gradient or an asymmetry that the structure's symmetry forbids.", "The remaining notes are on the crystal's structure and ground state.", "The gap in r²SCAN+rVV10 is typically 20 to 30% too narrow, by our tests.", "r²SCAN+rVV10 can choose the wrong magnetic order, or give one to a crystal that really has none."], "caution": "The crystal's structure or ground state is in some doubt; see the notes after the results.", "structure": {"cell": {"a": 9.548, "b": 6.747, "c": 11.397, "beta": 89.33}, "sites": [["Rb", "2a", 0.0985, -0.0019, 0.3459], ["Rb", "2a", 0.1323, 0.4952, 0.0888], ["Rb", "2a", 0.3453, 0.5, 0.5639], ["Gd", "2a", 0.3897, 0.979, 0.8503], ["P", "2a", 0.1337, 1.0014, 0.6836], ["P", "2a", 0.4069, 0.0185, 0.1589], ["S", "2a", 0.0556, 0.5062, 0.3915], ["S", "2a", 0.155, 0.7517, 0.7869], ["S", "2a", 0.1626, 0.2408, 0.7924], ["S", "2a", 0.2292, 0.9985, 0.0612], ["S", "2a", 0.3067, 0.9982, 0.5769], ["S", "2a", 0.3988, 0.259, 0.2674], ["S", "2a", 0.4323, 0.575, 0.9577], ["S", "2a", 0.4299, 0.7686, 0.2569]], "relaxed_in": "r²SCAN+rVV10", "starting_structure": "a guess, made by putting other elements into another crystal's structure, and relaxing or resizing it with learned potentials"}, "values": {"sites": {"Gd": {"isomer_shift_mm_per_s": 0.6, "quadrupole_coupling_mm_per_s": -4.41, "Vzz_1e21_V_per_m2": -10.0, "asymmetry": 0.08, "Vzz_axis": "at 37° to its shortest bond (to S)"}}}, "ground_state": {"method": "r²SCAN+rVV10", "program": "dft", "energy_above_hull_meV_per_atom": 0, "magnetic_order": "ferromagnetic", "kind_of_order_is_decided_in_this_method": false}, "notes_on_the_results": {"notes": ["No hyperfine field is given, since in our tests at Eu and Gd its contact part was 3 to 8 times the whole measured field.", "The remaining notes are on the crystal's structure and ground state.", "The magnetic order is undecided, since the lowest states are too close to rank with confidence.", "The gap depends on the order: in r²SCAN+rVV10 and on the same k-points, another state, with opposed spins and no net moment, has a gap that is 0.08 eV wider."]}, "run_times": {"this_property": ["r²SCAN+rVV10 single point with electric field gradients (28 atoms, 60 k-points, spin-polarised): 3.9 min on 16 vCPUs (Intel Xeon)."]}}